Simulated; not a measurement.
{"formula": "Rb2CaNp3O12", "space_group": "C2/m", "property": "relaxed structure and formation energy", "method": {"name": "r²SCAN+U (U = 1 eV on Np)", "program": "dft", "known_error": "On 18 oxides and halides of Np and Pu in our tests, each left out of the fit of its elements' energies, it missed measured formation enthalpies by 0.04 eV per atom on average, but, partly against estimated enthalpies, it put some halides 0.05 to 0.27 too low."}, "notes": ["A learned potential took the relaxation's first steps, and DFT finished it. No distortion of lower symmetry was looked for, except any that an order of spins or orbitals brings, so the crystal may be unstable against one.", "The values with spin–orbit coupling rest on a further run, with no atom moved and the spins started along c. All the others leave it out.", "The hull is built from a list of measured and predicted phases of these elements, in the same method. Most of those were relaxed by a learned potential and then loosely by DFT, which in a few left the potential's cell as it was.", "The energies of the metals with a U, and of O₂, F₂ and Cl₂, each have a shift that is fitted to measured formation enthalpies.", "A label such as Np1 counts that element's sites, in the structure's order.", "The formation energy is relative to bcc Rb, fcc Ca, Np's fitted energy and O₂'s fitted energy.", "Our list of phases has no other structure of this formula, so none was compared.", "The moments on neptunium are the spins alone, without the orbital moment, which opposes the spin and is usually as large or larger. The real moments on neptunium, and their order, may be quite different, or they may vanish.", "Neptunium has no stable isotope, so this crystal is radioactive.", "The formation energy isn't corrected for spin–orbit coupling.", "In our tests on NpO₂ and PuO₂, the gap in r²SCAN+U was 0.9 to 1.4 eV too narrow (against the measured gaps in McCleskey et al., J. Appl. Phys. 113, 013515, 2013).", "With spin–orbit coupling a gap in r²SCAN+U is usually too narrow, so it needn't be nearer the real one than the gap without.", "r²SCAN+U can choose the wrong magnetic order, or give one to a crystal that really has none.", "With a U, an order of the f orbitals can distort a crystal far more than it really does."], "caution": "Some of these results are doubtful; see the notes after them.", "values": {"formation_energy_eV_per_atom": -2.696, "energy_above_hull_meV_per_atom": 81, "band_gap_eV": 1.45, "gap_is_direct": true, "least_direct_gap_eV": 1.45, "density_g_per_cm3": 5.43, "volume_Å3_per_atom": 18.92, "magnetic_order": "ferromagnetic", "kind_of_order_is_decided_in_this_method": false, "net_moment_μB_per_formula_unit": 1.0, "band_gap_with_spin_orbit_eV": 1.03, "dimensions_of_bonding": 3, "is_polar": false, "nearest_neighbours_Å": {"Np–O": 1.86, "Ca–O": 2.32, "Rb–O": 3.05}, "neighbours": {"Rb": "8 O at 3.05 to 3.72 Å [3 more O at 3.94 to 3.95 Å]", "Ca": "6 O (2 at 2.32 and 4 at 2.33 Å) [CaO₆ octahedron, angles 82 to 98°]", "Np1": "6 O (2 at 1.86 and 4 at 2.17 Å, the nearest two 180° apart) [NpO₆ octahedron, uneven bonds, angles 86 to 94°]", "Np2": "6 O (2 at 1.86, 2 at 2.06 and 2 at 2.11 Å) [NpO₆ octahedron, uneven bonds]", "O1": "1 Np at 1.86 Å, 1 Ca at 2.32 Å and 1 Rb at 3.05 Å", "O2 and O3": "2 Np at 2.06 to 2.17 Å (142 to 143° apart) and 1 Rb at 3.14 to 3.30 Å", "O4": "1 Np at 1.86 Å, 1 Ca at 2.33 Å and 2 Rb at 3.34 and 3.72 Å"}, "shortest_distances_of_other_pairs_Å": {"Ca–Np": 3.79}, "lowest_mixture_of_other_formulas": [{"formula": "Rb2Np2O7", "space_group": "Imma", "share_of_atoms": 0.611, "formation_energy_eV_per_atom": -2.801, "structure_is_by_analogy": true}, {"formula": "CaNpO4", "space_group": "P2_1/c", "share_of_atoms": 0.333, "formation_energy_eV_per_atom": -3.193, "structure_is_from": "Alexandria"}, {"formula": "O2", "share_of_atoms": 0.056}], "energy_above_that_mixture_meV_per_atom": 81}, "structure": {"cell": {"a": 13.226, "b": 8.007, "c": 7.582, "beta": 121.98}, "sites": [["Rb", "4i", 0.345, 0, 0.5271], ["Ca", "2a", 0, 0, 0], ["Np", "2c", 0, 0, 0.5], ["Np", "4e", 0.25, 0.25, 0], ["O", "4i", 0.0777, 0, 0.3547], ["O", "4i", 0.3092, 0, 0.0614], ["O", "8j", 0.1181, 0.1979, 0.698], ["O", "8j", 0.1479, 0.2005, 0.0921]], "relaxed_in": "r²SCAN+U (U = 1 eV on Np)", "before_relaxation": {"source": "a calculated one from the Alexandria database", "space_group": "R-3m", "cell": {"a": 8.043, "c": 18.447}, "sites": [["Rb", "6c", 0, 0, 0.3749], ["Ca", "3a", 0, 0, 0], ["Np", "9d", 0.5, 0, 0.5], ["O", "18h", 0.1269, 0.8731, 0.1797], ["O", "18h", 0.1455, 0.8545, 0.9347]]}}, "notes_on_the_results": {"notes": ["The crystal's relaxation moved far from the starting structure.", "The crystal's relaxation began in space group R-3m with 18 atoms in the primitive cell, and didn't keep that symmetry.", "Through its 6 O, Ca shares corners with 6 Np. Through its 6 O, each Np shares corners with 2 Ca and 4 Np (Np–O–Np 142 to 143°). That count leaves out Rb.", "The magnetic order is undecided, since the lowest states are too close to rank with confidence. The spins lie 7.6 Å or more apart and hardly couple, so they would be paramagnetic at all but the lowest temperatures.", "Occupations of the f shells' natural orbitals, out of 1 for each spin, with U = 1 eV on Np: Np1, majority 1.00, 0.54, 0.27 × 2, 0.15 × 2, 0.09 and minority 0.47, 0.21 × 2, 0.13 × 2, 0.09, 0.00; Np2, majority 0.53, 0.34, 0.30, 0.23, 0.22, 0.19, 0.00 and minority 0.53, 0.33, 0.30, 0.23, 0.22, 0.19, 0.00. These 5f orbitals are found without spin–orbit coupling, which would mix them, so the real states are combinations of them.", "The electrons with a U may settle in several states, and this is the lowest that a search found in this cell. The orbitals with a U have less symmetry than the starting structure, and the atoms were free to follow.", "The band gap is direct, at Γ. Both edges of the gap belong to the minority spin. The conduction bands are as low at the zone-boundary point k = (1, 0, −0.5), to within 0.01 eV. Here k is in the reciprocal axes of the conventional cell."]}, "run_times": {"relaxation_and_ground_state": ["The learned potential PET-OMat, first guess at the structure, which DFT may not use (18 atoms): 15 s on 4 vCPUs (AMD EPYC).", "r²SCAN+U single point, 15 runs (18 atoms): from 37 s (16 k-points, spin-polarised, light settings) to 1.7 min (3×3×3 k-mesh, spin-polarised) on 4 vCPUs (Intel Xeon), summing to 18 min.", "r²SCAN+U single point, 10 runs (spin-polarised): from 23 s (18 atoms, 3×3×3 k-mesh) to 85 s (36 atoms, 64 k-points) on 16 vCPUs (Intel Xeon), summing to 9.0 min.", "r²SCAN+U search for the lowest filling of the orbitals, 3 runs (18 atoms, 2×2×2 k-mesh, spin-polarised, light settings): 31 s to 8.7 min each on 4 vCPUs (Intel Xeon), summing to 14 min.", "r²SCAN+U relaxation, 3 runs (18 atoms, spin-polarised): from 2.5 min (60 k-points, 8 steps) to 13 min (60 k-points, 19 steps) on 16 vCPUs, summing to 22 min.", "r²SCAN+U single point with band energies, 3 runs (18 atoms, spin-polarised): from 33 s (24 k-points, bands at 12 k-points) to 68 s (128 k-points, bands at 21 k-points) on 16 vCPUs (Intel Xeon), summing to 2.7 min.", "r²SCAN+U+SOC single point with band energies, 2 runs (18 atoms, 24 k-points): 2.6 min (bands at 12 k-points) and 9.9 min (with a search for the band edges over many further k-points) on 16 vCPUs (Intel Xeon).", "Together these used 14 vCPU-hours."]}}